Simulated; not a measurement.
{"formula": "La3CoSiS7", "space_group": "P6_3", "property": "band gap", "method": {"name": "HSE06, without phonons or spin–orbit coupling", "program": "dft", "known_error": "In our tests on 44 magnetic insulators of 3d metals, HSE06 missed the measured gap, mostly an edge of absorption, by 0.7 eV on average, and was usually too wide."}, "notes": ["HSE06 can open a false gap in a magnetic chalcogenide, pnictide or intermetallic compound of V, Cr, Fe, Co or Ni that is really a metal, or make a real gap far too wide: in one of our tests three times the measured one.", "The remaining notes are on the crystal's structure and ground state.", "r²SCAN can choose the wrong magnetic order, or give one to a crystal that really has none."], "values": {"band_gap_eV": 1.6, "gap_type": "direct", "valence_top_at": "K", "conduction_bottom_at": "K", "least_direct_gap_eV": 1.6}, "structure": {"cell": {"a": 10.337, "c": 5.759}, "sites": [["La", "6c", 0.1236, 0.3555, 0], ["Co", "2a", 0, 0, 0.2572], ["Si", "2b", "1/3", "2/3", 0.584], ["S", "2b", "1/3", "2/3", 0.2205], ["S", "6c", 0.0816, 0.2361, 0.4836], ["S", "6c", 0.1152, 0.5898, 0.7216]], "relaxed_in": "r²SCAN", "starting_structure": "a calculated one from the Materials Project"}, "ground_state": {"method": "r²SCAN", "program": "dft", "energy_above_hull_meV_per_atom": 9, "band_gap_eV": 0.6, "magnetic_order": "antiferromagnetic"}, "notes_on_the_results": {"notes": ["The valence bands are as high at Γ, to within 0.01 eV."]}, "run_times": {"this_property": ["HSE06 single point with band energies (24 atoms, 16 k-points, bands at 1 k-point, spin-polarised): 2.7 min on 16 vCPUs (AMD EPYC)."]}}